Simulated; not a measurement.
{"formula": "ZrTaV2Ge2", "space_group": "P4mm", "property": "relaxed structure and formation energy", "method": {"name": "r²SCAN", "program": "dft", "known_error": "On magnetic metals in our tests, it missed measured formation enthalpies by 0.08 eV per atom and volumes by 2% on average. Its competing phases and elements may have used any of our builds. Put on one zero, their energies agreed within 0.13 meV per atom in nine of ten, but about one magnetic run in fifty ended in another state."}, "notes": ["A learned potential took the relaxation's first steps, and DFT finished it. No distortion of lower symmetry was looked for, except any that an order of spins or orbitals brings, so the crystal may be unstable against one.", "The values with spin–orbit coupling rest on a further run, with no atom moved and the spins started along c. All the others leave it out.", "The hull is built from a list of measured and predicted phases of these elements, in the same method. Most of those were relaxed by a learned potential and then loosely by DFT, which in a few left the potential's cell as it was.", "In our tests the cohesive energies of 22 transition metals missed by 0.4 eV per atom on average, and a compound carries its elements' errors in proportion.", "The states at the Fermi level are averaged over about 0.1 eV.", "A label such as Ge1 counts that element's sites, in the structure's order.", "Our list of phases has no other structure of this formula, so none was compared."], "caution": "Some of these results are doubtful; see the notes after them.", "values": {"formation_energy_eV_per_atom": -0.591, "energy_above_hull_meV_per_atom": 23, "cohesive_energy_eV_per_atom": 5.72, "band_gap_eV": 0.0, "states_at_fermi_level_per_eV_per_atom": 0.42, "unenhanced_sommerfeld_coefficient_mJ_per_K2_per_mol_of_atoms": 0.98, "density_g_per_cm3": 8.98, "volume_Å3_per_atom": 16.01, "magnetic_order": "antiferromagnetic", "kind_of_order_is_decided_in_this_method": true, "net_moment_μB_per_formula_unit": 0.0, "formation_energy_with_spin_orbit_eV_per_atom": -0.592, "band_gap_with_spin_orbit_eV": 0.0, "states_at_fermi_level_with_spin_orbit_per_eV_per_atom": 0.39, "dimensions_of_bonding": 3, "is_polar": true, "nearest_neighbours_Å": {"V–Ge": 2.57, "Ta–Ge": 2.69, "Zr–Ge": 2.71}, "neighbours": {"Zr": "5 Ge (4 at 2.71 and 1 at 2.74 Å), 4 V at 3.23 Å, 4 Ta at 3.25 Å and 4 Zr at 3.65 Å", "Ta": "5 Ge (4 at 2.69 and 1 at 2.80 Å), 4 V at 3.16 Å, 4 Zr at 3.25 Å and 4 Ta at 3.65 Å", "V": "4 Ge (2 at 2.57 and 2 at 2.59 Å), 4 V at 2.58 Å, 2 Ta at 3.16 Å and 2 Zr at 3.23 Å", "Ge1": "4 V at 2.57 Å, 4 Ta at 2.69 Å and 1 Zr at 2.74 Å", "Ge2": "4 V at 2.59 Å, 4 Zr at 2.71 Å and 1 Ta at 2.80 Å"}, "shortest_distances_of_other_pairs_Å": {"Ge–Ge": 3.65}, "lowest_mixture_of_other_formulas": [{"formula": "TaVGe", "space_group": "Pnma", "share_of_atoms": 0.5, "formation_energy_eV_per_atom": -0.473, "structure_is_by_analogy": true}, {"formula": "ZrVGe", "space_group": "I4/mmm", "share_of_atoms": 0.5, "formation_energy_eV_per_atom": -0.755, "structure_is_from": "the Materials Project"}], "energy_above_that_mixture_meV_per_atom": 23}, "structure": {"cell": {"a": 3.648, "c": 7.218}, "sites": [["Zr", "1a", 0, 0, 0], ["Ta", "1b", 0.5, 0.5, 0.2734], ["V", "2c", 0.5, 0, 0.6308], ["Ge", "1a", 0, 0, 0.379], ["Ge", "1b", 0.5, 0.5, 0.8854]], "relaxed_in": "r²SCAN", "before_relaxation": {"source": "a calculated one from the Open Quantum Materials Database", "space_group": "P4mm", "cell": {"a": 3.654, "c": 7.238}, "sites": [["Zr", "1a", 0, 0, 0], ["Ta", "1b", 0.5, 0.5, 0.2741], ["V", "2c", 0.5, 0, 0.6316], ["Ge", "1a", 0, 0, 0.3805], ["Ge", "1b", 0.5, 0.5, 0.8849]]}}, "notes_on_the_results": {"notes": ["The formation energy is relative to ω-Zr (lower in r²SCAN than its usual form), bcc Ta, bcc V and diamond Ge.", "The relaxed crystal is itself among the listed phases, one from OQMD.", "Only some starts reach its moments, and DFT often gives such a metal moments that the real one lacks, so this one's may not be real."]}, "run_times": {"relaxation_and_ground_state": ["The learned potential PET-OMat, first guess at the structure, which DFT may not use (6 atoms): 13 s on 4 vCPUs (AMD EPYC).", "r²SCAN single point, 15 runs: from 8 s (6 atoms, 392 k-points, light settings) to 69 s (6 atoms, 968 k-points, spin-polarised) on 4 vCPUs (AMD EPYC), summing to 6.4 min.", "r²SCAN single point, 3 runs (spin-polarised): from 14 s (12 atoms, 192 k-points, light settings) to 94 s (24 atoms, 242 k-points) on 16 vCPUs (AMD EPYC), summing to 2.0 min.", "r²SCAN relaxation, 2 runs (6 atoms, 384 k-points, 5 steps): 14 to 20 s each on 4 vCPUs (AMD EPYC).", "r²SCAN relaxation, 2 runs (spin-polarised, 6 steps): 19 s (6 atoms, 384 k-points) and 69 s (24 atoms, 98 k-points) on 16 vCPUs (AMD EPYC).", "r²SCAN single point with band energies (6 atoms, 968 k-points, bands at 373 k-points, spin-polarised): 27 s on 16 vCPUs (AMD EPYC).", "r²SCAN single point with density of states (6 atoms, 216 k-points, 1,728-point k-mesh for the density of states, spin-polarised): 18 s on 16 vCPUs (AMD EPYC).", "r²SCAN+SOC single point with density of states (6 atoms, 216 k-points, 1,728-point k-mesh for the density of states): 32 s on 16 vCPUs (AMD EPYC).", "Together these used 1.8 vCPU-hours."]}}